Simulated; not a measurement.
{"property": "core-level binding energies and their shifts (XPS)", "surface": "bare Ru(0001)", "species": "CF3 (trifluoromethyl radical), adsorbed whole. Its C is bonded to 1 Ru of the surface.", "structure_from": "r²SCAN+rVV10 in our DFT code relaxed it, after a search with a learned potential. It's the lowest structure found in which the adsorbate stays whole, and its reactions, which may lead lower, weren't searched for. In that functional it lies at -2.39 eV from the clean slab and the free adsorbate.", "series": ["Core levels after adsorption of CFx on bare Ru(0001), changing the number of F", "Core levels after adsorption of CF3 on the close-packed faces of bare metals, changing the metal", "Core levels after adsorption of CF3 on the metals, nitrides and oxides that meet in selective deposition, changing the surface", "Core levels after adsorption of CF3 on Ru(0001), changing how the surface is ended"], "slab": "The slab was cut from the bulk crystal, with 4 atomic layers. The lowest 2 are held at the bulk's places. Here its cell has 64 Ru, C and 3 F in all, on 1.01 nm², which makes 0.99 of the added species per nm².", "definition": "A binding energy is the energy that takes one electron out of that atom's core shell, with the other electrons relaxed and the nuclei held, as in the main line of an X-ray photoelectron spectrum (XPS). It counts from the Fermi level. For a shift from a gas, the clean face's work function is added. A shift is this line less the other, so that a positive one is a higher binding energy. Its initial-state part is the change in the depth of the shell's Kohn–Sham level without a hole, and its final-state part is the rest, which is negative where the hole is better screened. Satellites, multiplets and vibrations are left out.", "method": "Plane-wave PAW DFT in VASP 6.6.1, in r²SCAN, RPBE and PBEsol, all on that one structure, with a cutoff of 450 eV, real-space projectors, Gaussian smearing of 0.15 eV, a shifted 3×3 mesh, and the Coulomb kernel cut off across the vacuum. The PAW files are Ru, C and F. Each energy is the difference of two self-consistent total energies, with and without the hole (ΔSCF). The hole is spherical and has no spin, and the rest of the core is frozen. The runs have no spin. The electron goes to the Fermi level. Our own classical correction, for a charge and its mirror image with the calculated dipole, takes out the repulsion of the hole's periodic images. Charges are Bader's, from critic2, and count the hole's own. They're only a rough guide to a shift, since a hole makes its atom's basin swell, and the border between two atoms of one element moves easily. So a species' gain of Bader electrons overstates what the hole draws from the slab, most of all where its atom is bonded to the surface. A bond here is a distance within about 0.4 Å of the sum of two covalent radii.", "scale": "The calculation gives only differences, so each functional is made to match one measured line of each element, which no shift depends on: C 1s at 290.84 eV in CH4 gas (as given by Wang and Chong, 2025); F 1s at 694.31 eV in HF gas (as given by Beach, 1985); Ru 3d5/2 at 280 eV from the Fermi level in ruthenium (as given by the X-Ray Data Booklet).", "known_errors": "Our lab check was on faces of metals, clean and with atoms or small molecules. r²SCAN missed 19 measured shifts of the substrate's own top atoms by 0.07 eV on average, or 20% of their mean size (RPBE by 0.06 eV and PBEsol by 0.06 eV), and by 0.1 at most, and had the right sign in 15 of the 15 of 0.2 eV or more. It missed 34 binding energies by 0.20 eV on average, or 0.05% (RPBE by 0.26 eV and PBEsol by 0.27 eV), and by 0.7 at most. In a change of those from one species or surface to another it missed by 0.29 eV, or 23% of the changes' mean size. That met our own marks. It had no case like this one, with such a species on this sort of substrate, so these values' errors may be larger. On the molecules by which we chose the PAW files, r²SCAN's shifts differed on average from those of all-electron PySCF, whose whole core relaxes, by 0.05 eV for C (1%; 10 molecules; 0.03 eV in the final-state part alone), 0.03 eV for F (3%; 8 molecules; 0.01 eV in the final-state part alone) and 0.34 eV for Ru (5%; 3 molecules; 0.07 eV in the final-state part alone). In tests on Al, Cu or Ru, a line moved by 0.02 eV on average and 0.07 at most with the holes twice as far apart, at the same coverage (6 holes, in PBEsol); by 0.01 eV on average and 0.02 at most with a finer k-mesh (6 holes, in PBEsol); by 0.04 eV on average and 0.14 at most with a cutoff of 600 eV and exact projectors (6 holes, in r²SCAN). At the top of a tall species the holes' distance moved one by 0.11 eV. No thicker slab of a metal was tested. No shift of a surface species from a free molecule was checked against measurements, and such a one also has the error of the face's vacuum level. The lines are for this coverage, and include the field of the species in the other cells. In three PBEsol tests outside metals, a quarter of the coverage moved a line by 0.14 to 0.37 eV, or 14 to 27% of the species' change to the vacuum level. A line also depends on its structure: bonds 0.02 Å shorter moved one molecule's Hf 4f by 0.22 eV.", "substrate": {"about": "Its own lines are of a hole in a supercell of 96 atoms of the bulk crystal, at the slab's calculated lattice. The scales' crystals have lattices of their own, so even a pure metal's line can differ a little from the one that sets its scale.", "binding_energy_eV": {"Ru 3d5/2": {"r²SCAN": 279.99, "RPBE": 280.0, "PBEsol": 279.99}}, "clean_face's_work_function_eV": {"r²SCAN": 5.05, "RPBE": 4.87, "PBEsol": 5.17}, "work_function_with_the_species_in_r²SCAN_eV": 5.27}, "lines": [{"line": "C 1s", "atom": "C1", "which_is": "C in CF3, bonded to 3 F, and to Ru of the surface", "atoms_like_it_with_itself": 1, "bond_lengths_ang": {"F": [1.33, 1.42, 1.42], "surface Ru": [2.09]}, "height_over_the_clean_face's_outermost_heavy_atom_ang": 2.0, "binding_energy_eV": {"r²SCAN": 289.49, "RPBE": 289.33, "PBEsol": 289.44}, "shifts": [{"from": "free CH4's C bonded to 4 H", "eV": {"r²SCAN": 3.7, "RPBE": 3.35, "PBEsol": 3.77}, "initial-state_part_in_r²SCAN_eV": 7.16, "final-state_part_in_r²SCAN_eV": -3.46}], "in_r²SCAN": {"bader_charge_without_and_with_the_hole_e": [1.48, 0.77], "species'_gain_of_bader_electrons_with_the_hole": 0.69, "correction_for_the_hole's_images_already_included_eV": -0.02}}, {"line": "F 1s", "atom": "F2", "which_is": "F in CF3, bonded to C", "atoms_like_it_with_itself": 3, "bond_lengths_ang": {"C": [1.42]}, "height_over_the_clean_face's_outermost_heavy_atom_ang": 2.3, "binding_energy_eV": {"r²SCAN": 685.86, "RPBE": 685.78, "PBEsol": 685.82}, "shifts": [{"from": "free HF's F bonded to H", "eV": {"r²SCAN": -3.41, "RPBE": -3.66, "PBEsol": -3.31}, "initial-state_part_in_r²SCAN_eV": 1.38, "final-state_part_in_r²SCAN_eV": -4.79}], "in_r²SCAN": {"bader_charge_without_and_with_the_hole_e": [-0.66, 0.0], "species'_gain_of_bader_electrons_with_the_hole": 0.45, "range_of_the_like_atoms'_initial-state_shifts_from_this_one_eV": [-0.06, 0.0], "correction_for_the_hole's_images_already_included_eV": -0.03}}, {"line": "Ru 3d5/2", "atom": "Ru3", "which_is": "surface Ru bonded to 9 Ru, and to C of the species", "atoms_like_it_with_itself": 1, "bond_lengths_ang": {"Ru": "2.60 to 2.72", "species C": [2.09]}, "height_over_the_clean_face's_outermost_heavy_atom_ang": 0.0, "binding_energy_eV": {"r²SCAN": 279.76, "RPBE": 279.76, "PBEsol": 279.76}, "shifts": [{"from": "the substrate's own line", "eV": {"r²SCAN": -0.24, "RPBE": -0.24, "PBEsol": -0.23}, "initial-state_part_in_r²SCAN_eV": -0.27, "final-state_part_in_r²SCAN_eV": 0.03}], "in_r²SCAN": {"bader_charge_without_and_with_the_hole_e": [0.07, -0.24], "correction_for_the_hole's_images_already_included_eV": 0.0}}], "agreement_of_the_functionals": {"shifts_whose_sign_they_agree_on": 3, "shifts_whose_sign_they_disagree_on": 0, "their_mean_span": "0.26 eV, or 10% of the shifts' mean size"}, "clean_face's_top_atoms'_binding_energies_in_r²SCAN_eV": ["Ru bonded to 9 Ru, 0.0 Å deep: 279.65", "Ru bonded to 12 Ru, 2.0 Å deep: 280.16"], "structure": {"about": "In Å, with z along the outward normal. The atoms with lines are numbered, and the rest of the species and the slab's nearest atoms follow.", "cell_ang": [[10.788, 0.0, 0.0], [-5.394, 9.343, 0.0], [0.0, 0.0, 20.0]], "atoms": ["C1 0.00 0.00 0.00", "F2 -1.29 -0.52 0.29", "Ru3 0.58 -0.34 -1.98", "F 0.77 -0.44 1.00", "F -0.20 1.37 0.28", "Ru -0.74 2.01 -2.03", "Ru -2.11 -0.36 -2.03", "Ru -0.73 0.42 -4.09", "Ru 0.61 -1.91 -4.10", "Ru 1.96 0.42 -4.10", "Ru 1.96 -2.69 -2.04", "Ru 3.30 -0.35 -2.04", "Ru 1.98 2.00 -2.05", "Ru -0.74 -2.72 -2.05"]}, "run_times": ["the ground state of a slab in VASP, in PBEsol and then RPBE and then r²SCAN (68 atoms): 1,170 s on 16 vCPUs (Intel Xeon).", "a core hole of a slab in VASP, in PBEsol and then RPBE and then r²SCAN, 3 runs (68 atoms): 1,295 to 1,472 s each on 16 vCPUs (AMD EPYC)."]}